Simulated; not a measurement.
{"formula": "Ba4SnGe", "space_group": "C2/c", "property": "magnetic ground state among collinear orders", "method": {"name": "r²SCAN", "program": "dft", "known_error": "On metals with no moment on V to Ni or in an f shell in our tests, it told rightly whether a magnet has a net moment or is an antiferromagnet in 4 of 7, gave moments to 7 of 18 that have no magnetic order, and made weak magnets' moments several times too large. Its competing phases and elements may have used any of our builds. Put on one zero, their energies agreed within 0.13 meV per atom in nine of ten, but about one magnetic run in fifty ended in another state."}, "notes": ["The moments are spins alone, and a site's is that within a sphere whose radius is about 0.4 of its atom's shortest bond.", "A label such as Ba1 counts that element's sites, in the structure's order.", "The values with spin–orbit coupling rest on a further run, with no atom moved and the spins started along c. All the others leave it out.", "The polarisation is averaged over about 0.1 eV."], "caution": "Some of these results are doubtful; see the notes after them.", "structure": {"cell": {"a": 10.637, "b": 15.458, "c": 7.624, "beta": 120.4}, "sites": [["Ba", "8f", 0.1187, 0.1709, 0.078], ["Ba", "8f", 0.2056, 0.4397, 0.2877], ["Sn", "4e", 0, 0.6352, 0.25], ["Ge", "4e", 0, 0.0011, 0.25]], "relaxed_in": "r²SCAN", "starting_structure": "a calculated one from the Alexandria database"}, "values": {"magnetic_order": "ferromagnetic", "kind_of_order_is_decided_in_this_method": false, "net_moment_μB_per_formula_unit": 0.64, "magnetisation_T": 0.027, "site_moments_μB": {"Ba1": 0.03}, "spin_polarisation_at_fermi_level_percent": 68, "with_spin_orbit": {"net_spin_moment_μB_per_formula_unit": 0.72}, "without_it_on_the_same_k_points": {"net_spin_moment_μB_per_formula_unit": 0.72}, "list_of_orders": [{"order": "parallel spins", "energy_meV_per_magnetic_atom": 0}, {"order": "no moments", "energy_meV_per_magnetic_atom": 17.4}]}, "ground_state": {"method": "r²SCAN", "program": "dft", "energy_above_hull_meV_per_atom": 82}, "notes_on_the_results": {"notes": ["By their coarse meshes of k-points, the list's energies can be several meV off.", "The magnetic order is undecided, since a rougher run with opposed spins, which are slight within the atomic spheres, ended near or below parallel spins and wasn't followed up. The values are for the lowest of the other states. DFT often gives a metal weak moments that the real one lacks, so this one's may not be real.", "No state is clearly lower than this one, of those found from eight collinear starts. The list's distances and energies, per Ba, are from rougher runs with fewer k-points, on the structure relaxed from parallel spins. With the two compared states relaxed and with the full k-points, the best other state lies 16.6 meV per Ba higher. Most of the moment lies outside the spheres of the atoms that count as magnetic, so these energies aren't couplings between those atoms' spins. One rougher run, whose opposed spins are slight within the atomic spheres, ended 3.6 meV per Ba above parallel spins, and isn't counted among the other states. So parallel spins may lead by less or not at all."]}}